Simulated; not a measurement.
{"step": "CH3CH2CH2CH2* → CH3CH2CHCH2* + H*", "face": "Ru(0001)", "about": "Part of a network of reactions for the thermal atomic layer deposition of Ru on itself. The slab was cut from the crystal at rev-vdW-DF2's lattice (a = 2.711, c = 4.276 Å), and is 6.4 Å thick, with its lowest 50% of atoms held. In rev-vdW-DF2's tests of this slab with Cl, CO and an adatom, a finer k-mesh than the energies' moved an energy of adsorption by up to 0.01 eV (0.5%), a wider cell (where the site was the same) by 0.01 eV (0.6%), and more held layers by 0.07 eV (3.3%), where the percentages are of those energies' mean size.", "method": "Plane-wave PAW DFT in our DFT code. rev-vdW-DF2 made the structures and vibrations, from starts that learned potentials proposed, and r²SCAN+rVV10, optB88-vdW and RPBE are single points on those structures. optB88-vdW is close kin to rev-vdW-DF2, so their agreement shows little, and RPBE has no dispersion, so it binds large fragments too weakly. A star marks what is adsorbed. Each fragment is alone in its cell on a clean face, where a film that grows is crowded and rough. Energies are electronic, with no zero-point energy unless they say so. The slab is Ru64, with its lowest 32 atoms held, in a cell of 1.02 nm² by 25 Å, with a dipole correction. Its k-mesh is 2×2 shifted for structures and 3×3 shifted for energies, which are extrapolated from a Gaussian smearing of 0.2 eV. Each energy had a search for lower electronic states. rev-vdW-DF2's also tested for a magnet, and the other methods have spin only where it found one. Wavenumbers are with the slab held still, so by the reduced mass the stretch of a bond to one of its atoms is too low, by up to about half where that atom is much the lighter. Reactants and products are each at their lowest found, and apart, from runs that aren't among those timed here. Atoms count as bonded within 1.22 times the sum of their covalent radii plus 0.1 Å, and hollows of different stacking aren't told apart.", "search": "The learned potential PET-MAD began 18 scans and 40 guesses with the bonds half made, and refined the lowest, which it also tried at 24 other places. Another learned potential climbed from 32 copies of the lowest tops. DFT tried 4 of the lowest paths, and a lower one may exist. Moves between sites and conformers are taken to be faster than the step. One calculator jumped between all these structures, which is the likely cause of any warning on its trajectory's energy.", "known_errors": ["Against 15 barriers of small molecules on Ru, Rh, Ir and NiAl, derived from measurements (three are those of functionals that match molecular beams, one of them RPBE), the mean absolute error was 0.41 eV (46% of the mean size) in rev-vdW-DF2, 0.50 (55%) in r²SCAN+rVV10, 0.35 (39%) in optB88-vdW and 0.16 (18%) in RPBE. On average rev-vdW-DF2 put the 7 from the gas 0.56 eV (77%) too low, the 5 splittings on the surface 0.29 eV (31%) too low and the 3 recombinations 0.28 eV (22%) too high. In rev-vdW-DF2, 29 differences between them of over 0.2 eV (0.87 on average) were 58% off, and 86% had the right sign. So rev-vdW-DF2 missed our pass mark (0.2 eV and 25%, with differences under 50% off and 85% right in sign). RPBE met it. Trends between faces are barely tested. No measured case had a halogen, a precursor or a large ligand, or was on Mo or a silicide.", "A random 162 steps were searched again on PET-MAD alone, about three times as hard and from another seed. In rev-vdW-DF2 its top was over 0.1 eV lower (about 14% of a typical barrier) in 24, and that much higher in 11. Only 10 of the lower ones were converged saddles that lead to the products, and those were at most 0.5 eV lower.", "As a test of the program alone, VASP made r²SCAN+rVV10 single points on the same structures for 1099 steps of smaller fragments without spin. Its barriers differed from our DFT code's by a mean 0.004 eV (0.6% of their mean size), and by at most 0.03."], "outcome": "The top is a saddle that was converged on DFT's forces, with a negative curvature along its mode. DFT relaxations from its two sides gave the structures before and after it. Those could stop at 0.05 eV/Å, so either may be a shelf and no true minimum.", "top_above_the_reactants_eV": {"rev-vdW-DF2": 0.12, "r²SCAN+rVV10": 0.09, "optB88-vdW": 0.23, "RPBE": 0.23, "range": "0.14 eV, 84% of their mean size (0.14 eV without RPBE)"}, "reaction_energy_eV": {"rev-vdW-DF2": -0.54, "r²SCAN+rVV10": -0.63, "optB88-vdW": -0.43, "RPBE": -0.34, "range": "0.29 eV, 60% of their mean size (0.20 eV without RPBE)", "signs": "agree"}, "rates": {"about": "By transition-state theory, at kT/h over the highest in free energy of the top and the two sides, with no tunnelling, diffusion or count of equivalent paths. Where two fragments meet, a constant is per site, and is to be multiplied by both coverages. The adsorbate's atoms vibrate harmonically on a rigid slab, with imaginary modes and those under 50 cm⁻¹ raised to that, which understates the entropy of what is loosely bound.", "°C": [200, 300, 400], "forward": {"rev-vdW-DF2_zero_point_change_to_the_top_eV": -0.13, "rev-vdW-DF2_prefactor_over_the_top_at_300_°C_per_s": "4.6e+12", "log10_rate_constant_per_s": {"rev-vdW-DF2": [12.7, 12.8, 12.8], "r²SCAN+rVV10": [13.0, 13.1, 13.0], "optB88-vdW": [11.6, 11.8, 12.0], "RPBE": [11.5, 11.8, 12.0], "range": [1.5, 1.3, 1.0], "range_without_RPBE": [1.4, 1.3, 1.0]}}, "backward": {"rev-vdW-DF2_zero_point_change_to_the_top_eV": 0.01, "rev-vdW-DF2_prefactor_over_the_top_at_300_°C_per_s": "1.6e+13", "log10_rate_constant_per_s": {"rev-vdW-DF2": [6.0, 7.3, 8.2], "r²SCAN+rVV10": [5.3, 6.8, 7.8], "optB88-vdW": [6.0, 7.3, 8.2], "RPBE": [6.9, 8.1, 8.9], "range": [1.6, 1.3, 1.1], "range_without_RPBE": [0.7, 0.5, 0.4]}}}, "in_rev-vdW-DF2": {"apart": {"CH3CH2CH2CH2*": "C to 2 Ru; H to 1 Ru (×2)", "CH3CH2CHCH2*": "C to 3 Ru; C to 1 Ru", "H*": "H to 3 Ru"}, "along_the_path": {"before": {"eV_against_the_top_on_the_structures_mesh": -0.1, "parting_C4–H5_Å": 1.2, "bonded": "C to 3 Ru; C to 1 Ru; H to 1 Ru"}, "top": {"eV_against_the_top_on_the_structures_mesh": 0.0, "parting_C4–H5_Å": 1.5, "bonded": "C to 3 Ru; C to 1 Ru; H to 1 Ru"}, "after": {"eV_against_the_top_on_the_structures_mesh": -0.45, "parting_C4–H5_Å": 2.36, "bonded": "C to 3 Ru; H to 1 Ru (×2); C to 1 Ru; H to 3 Ru"}}, "at_the_top": {"bonds_to_the_slab_Å": {"C1–Ru(s)": [2.2, 2.33, 2.34], "C4–Ru(s)": [2.25], "H5–Ru(s)": [1.71]}, "own_bonds_Å": {"C1–H2": 1.14, "C1–H3": 1.15, "C1–C4": 1.48, "C4–C7": 1.52, "C7–C10": 1.52}, "bader_charge_e": -0.25, "bader_charges_e": {"C1": -0.3, "C4": -0.07, "C7": 0.06, "C10": 0.02}, "work_function_eV": {"clean": 5.3, "with_it": 4.34}, "d_band_centre_of_the_bonded_atoms_when_clean_eV": -1.46, "largest_move_of_a_slab_atom_Å": 0.12, "wavenumbers_cm-1": "849i 51 70 114 148 196 258 321 346 425 479 536 681 762 853 1000 1020 1030 1073 1091 1122 1160 1227 1239 1271 1323 1362 1398 1424 1436 1742 2463 2518 2840 2870 2920 2972 2984 3016", "structure_Å": "C1 0.00 0.00 1.71; H2 0.93 -0.61 2.00; H3 -0.91 -0.63 1.98; C4 -0.04 1.33 2.36; H5 0.05 2.54 1.49; H6 0.90 1.59 2.87; C7 -1.28 1.68 3.17; H8 -1.27 1.05 4.07; H9 -2.18 1.39 2.59; C10 -1.37 3.15 3.56; H11 -1.48 3.79 2.67; H12 -0.48 3.48 4.10; H13 -2.25 3.33 4.20; Ru(s) -1.38 -0.85 0.03; Ru(s) 1.39 -0.84 0.03; Ru(s) 0.01 1.52 0.12"}}, "run_times": ["a search for a fragment's poses with the learned potential PET-MAD (77 atoms): 203 s on 16 vCPUs (AMD EPYC).", "a search for a step's saddles with the learned potential PET-MAD (77 atoms): 536 s on 16 vCPUs (AMD EPYC).", "rev-vdW-DF2 search for a saddle and its ends in our DFT code, with the learned potential PET-MAD choosing the steps, 2 runs (77 atoms): 328 to 555 s each on 16 vCPUs (AMD EPYC).", "rev-vdW-DF2 relaxation of a slab in our DFT code (64 atoms): 29 s on 16 vCPUs (AMD EPYC).", "rev-vdW-DF2 single point on a slab in our DFT code, with a search for lower electronic states, 3 runs (64 to 77 atoms): 18 to 324 s each on 16 vCPUs (AMD EPYC).", "r²SCAN+rVV10 single point on a slab in our DFT code, with a search for lower electronic states, 2 runs (64 to 77 atoms): 115 to 198 s each on 16 vCPUs (AMD EPYC).", "optB88-vdW single point on a slab in our DFT code, with a search for lower electronic states, 2 runs (64 to 77 atoms): 35 to 79 s each on 16 vCPUs (AMD EPYC).", "RPBE single point on a slab in our DFT code, with a search for lower electronic states, 2 runs (64 to 77 atoms): 31 to 54 s each on 16 vCPUs (AMD EPYC).", "searches for saddles and their ends with a learned potential, and not DFT (77 atoms): 13 s on one shared H100.", "rev-vdW-DF2 force constants of an adsorbate by finite differences in our DFT code, 3 runs (77 atoms): 444 to 561 s each on 16 vCPUs (AMD EPYC)."]}